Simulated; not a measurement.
{"formula": "SrSiH6", "space_group": "R-3m", "property": "spin–orbit splittings at the band edges", "method": {"name": "r²SCAN with spin–orbit coupling", "program": "dft", "known_error": "In our tests on 11 semiconductors with no atom heavier than tellurium, r²SCAN's split-off energies were typically 5% under the measured ones (in Carrier and Wei, arXiv:cond-mat/0403409), while its gaps are usually too narrow, and its spin splittings have had only one test against measurement (Sakano et al., arXiv:1205.3005)."}, "notes": ["The bands, and so the gap, were made self-consistent with spin–orbit coupling, with no atom moved.", "The crystal has an inversion, which with time reversal keeps every level twofold, so no band's spins are split.", "Coordinates of k are in the reciprocal axes of the conventional cell.", "The remaining notes are on the crystal's structure and ground state.", "The gap in r²SCAN is typically 20 to 30% too narrow, by our tests."], "caution": "The crystal's structure or ground state is in some doubt; see the notes after the results.", "values": {"r²SCAN_gap_without_the_coupling_eV": 2.43, "r²SCAN_gap_with_the_coupling_eV": 2.43, "valence_top_at": "near k = (0.01, 0, 0.56)", "conduction_bottom_at": "Γ", "valence_spin_splitting_meV": 0, "valence_spin_splitting_coefficient_α_eV_Å": 0, "conduction_spin_splitting_meV": 0, "conduction_spin_splitting_coefficient_α_eV_Å": 0}, "structure": {"cell": {"a": 6.592, "c": 6.221}, "sites": [["Sr", "3a", 0, 0, 0], ["Si", "3b", 0, 0, 0.5], ["H", "18h", 0.1117, 0.8883, 0.6526]], "relaxed_in": "r²SCAN", "starting_structure": "a calculated one from the Alexandria database"}, "ground_state": {"method": "r²SCAN", "program": "dft", "energy_above_hull_meV_per_atom": 6, "magnetic_order": "none"}, "notes_on_the_results": {"notes": ["Without the coupling, neither edge is a threefold level that lies clear of the other bands, so no split-off energy is given.", "The remaining notes are on the crystal's structure and ground state.", "The crystal lies 6 meV per atom above another structure of this formula, one from our own calculations in space group C2/c."]}, "run_times": {"this_property": ["r²SCAN+SOC single point with band energies (8 atoms, 128 k-points, with a search for the band edges over many further k-points): 6 s on 16 vCPUs (AMD EPYC)."]}}